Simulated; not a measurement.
{"formula": "CH3O4PZn", "space_group": "R-3", "property": "relaxed structure and formation energy", "method": {"name": "r²SCAN+rVV10", "program": "dft", "known_error": "On molecular and organic crystals with hydrogen in our tests, none with a Hubbard U, it put 14 formation energies 0.1 eV per atom below their measured enthalpies, and made volumes 5% too small, on average. Its competing phases and elements may have used any of our builds. Put on one zero, their energies agreed within 0.13 meV per atom in nine of ten, but about one magnetic run in fifty ended in another state."}, "notes": ["The hull is built from a list of measured and predicted phases of these elements, in the same method. Most of those were relaxed by a learned potential and then loosely by DFT, which in a few left the potential's cell as it was.", "The formation energy leaves out zero-point energy, which matters with so much hydrogen.", "An organic compound can lie far above the hull and still keep, since its bonds change only over high barriers.", "The groups are judged by their atoms' distances, and leave out bonds to metals.", "A label such as H1 counts that element's sites, in the structure's order.", "Our list of phases has no other structure of this formula, so none was compared.", "The gap in r²SCAN+rVV10 is typically 20 to 30% too narrow, by our tests."], "structure": {"cell": {"a": 15.887, "c": 7.664}, "sites": [["Zn", "18f", 0.011, 0.2726, 0.2123], ["H", "18f", 0.014, 0.8681, 0.2256], ["H", "18f", 0.0412, 0.9369, 0.6486], ["H", "18f", 0.1077, 0.8823, 0.9487], ["C", "18f", 0.0601, 0.1599, 0.727], ["P", "18f", 0.0658, 0.4949, 0.2576], ["O", "18f", 0.0017, 0.4625, 0.7077], ["O", "18f", 0.0155, 0.3897, 0.3266], ["O", "18f", 0.055, 0.8742, 0.8705], ["O", "18f", 0.072, 0.2358, 0.4031]], "relaxed_in": "r²SCAN+rVV10", "before_relaxation": {"source": "a measured one from the Crystallography Open Database", "space_group": "R-3", "cell": {"a": 15.97, "c": 7.783}, "sites": [["Zn", "18f", 0.0096, 0.2726, 0.2139], ["H", "18f", 0.0063, 0.8617, 0.2487], ["H", "18f", 0.0537, 0.9393, 0.6483], ["H", "18f", 0.0957, 0.8823, 0.9443], ["C", "18f", 0.0605, 0.1628, 0.719], ["P", "18f", 0.0628, 0.4936, 0.2549], ["O", "18f", 0.0017, 0.4619, 0.7118], ["O", "18f", 0.0126, 0.3902, 0.3247], ["O", "18f", 0.0566, 0.8752, 0.8626], ["O", "18f", 0.0723, 0.2394, 0.4037]]}}, "values": {"formation_energy_eV_per_atom": -1.328, "energy_above_hull_meV_per_atom": 126, "cohesive_energy_eV_per_atom": 4.46, "band_gap_eV": 5.43, "gap_is_direct": false, "least_direct_gap_eV": 5.55, "density_g_per_cm3": 3.13, "volume_Å3_per_atom": 9.31, "magnetic_order": "none", "covalent_groups_of_non_metals_per_formula_unit": {"CH3O4P": 1}, "dimensions_of_bonding": 3, "is_polar": false, "nearest_neighbours_Å": {"H–O": 0.99, "H–C": 1.09, "P–O": 1.51, "Zn–O": 2.0}, "neighbours": {"Zn": "6 O at 2.00 to 2.29 Å [ZnO₆ octahedron, uneven bonds, angles 77 to 104°]", "H1 and H2": "1 C at 1.09 Å", "H3": "1 O at 0.99 Å, facing 1 O at 1.76 Å (O–H···O 162°)", "C": "2 H at 1.09 Å (109° apart), 1 O at 1.44 Å and 1 P at 1.83 Å (O–C–P 112°)", "P": "3 O (1 at 1.51, 1 at 1.54 and 1 at 1.55 Å) and 1 C at 1.83 Å", "O1 and O2": "1 P at 1.54 to 1.55 Å and 2 Zn at 2.03 to 2.29 Å", "O3": "1 H at 0.99 Å, 1 C at 1.44 Å and 1 Zn at 2.12 Å (C–O–Zn 111°)", "O4": "1 P at 1.51 Å and 1 Zn at 2.00 Å (P–O–Zn 133°)"}, "shortest_distances_of_other_pairs_Å": {"Zn–Zn": 3.15}, "lowest_mixture_of_other_formulas": [{"formula": "Zn2P2O7", "space_group": "C2/c", "share_of_atoms": 0.367, "formation_energy_eV_per_atom": -2.228, "structure_is_from": "the Materials Project"}, {"formula": "ZnHPO4·H2O", "space_group": "P-1", "share_of_atoms": 0.333, "formation_energy_eV_per_atom": -1.717, "structure_is_from": "the Materials Project"}, {"formula": "CH4", "space_group": "I-43m", "share_of_atoms": 0.25, "formation_energy_eV_per_atom": -0.258, "structure_is_from": "the Materials Project"}, {"formula": "C", "share_of_atoms": 0.05}], "energy_above_that_mixture_meV_per_atom": 126}, "measured": ["Measured at an unlisted temperature: a = 15.970 Å and c = 7.783 Å (Hix et al., Inorganic Chemistry, 2001; COD 4319456). The relaxed volume is 2.5% smaller. In the measured cell, the relaxed fractional coordinates put every atom but H within 0.08 Å of its measured place, and every H within 0.22 Å. A measured place of H is often rough, above all where it was found with X-rays, which hardly see H and put it too near the atom that it is bonded to.", "Measured: volume 9.55 Å³/atom (296 K, diffraction)."], "notes_on_the_results": {"notes": ["DFT reaches this structure both by itself and after a learned potential has taken the relaxation's first steps. No distortion of lower symmetry was looked for, except any that an order of spins or orbitals brings, so the crystal may be unstable against one.", "Through its 6 O, Zn shares edges with 2 Zn, and corners with 5 P. Through its 3 O, P shares corners with 5 Zn. That count leaves out C.", "The formation energy is relative to hcp Zn, H₂ molecules, graphite, black P (measured enthalpies usually start from red P or else from white P, which lies higher) and O₂ molecules.", "The relaxed crystal is itself among the listed phases, and the Materials Project or the COD lists a sample in its space group.", "No moments survive from a start with parallel spins.", "The band gap is indirect, from a point near k = (0.08, 0.92, 0.1) to Γ. The least direct gap lies at a point near k = (0.08, 0.08, 0). Here k is in the reciprocal axes of the conventional cell."]}, "run_times": {"relaxation_and_ground_state": ["The learned potential PET-MAD, first guess at the structure, which DFT may not use (60 atoms): 19 s on 4 vCPUs (AMD EPYC).", "r²SCAN+rVV10 single point, 3 runs (60 atoms): from 13 s (3×3×3 k-mesh, spin-polarised) to 16 s (80 k-points) on 16 vCPUs (AMD EPYC), summing to 42 s.", "r²SCAN+rVV10 relaxation, 2 runs (60 atoms, 3×3×3 k-mesh): 22 s (8 steps) and 26 s (9 steps) on 16 vCPUs (AMD EPYC).", "r²SCAN+rVV10 single point with band energies, 2 runs (60 atoms, 3×3×3 k-mesh): 13 s (bands at 22 k-points) and 18 s (bands at 33 k-points) on 16 vCPUs (AMD EPYC).", "Together these used 34 vCPU-minutes."]}}